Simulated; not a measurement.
{"formula": "TlSc2I6", "space_group": "C2/m", "property": "effective masses", "method": {"name": "r²SCAN+rVV10 without spin–orbit coupling or phonons, as the bare bands' conductivity masses, averaged over each edge's carriers at 300 K", "program": "The DFT code and BoltzTraP2 26.3.1", "known_error": "We have no test on magnets or on bands as narrow as its holes', whose masses depend strongly on the functional, and whose real carriers often hop as small polarons."}, "notes": ["A carrier's mass is the harmonic mean over directions.", "The distance to the next band is the least at one k-point, among the states within 0.1 eV of the edge.", "Spin–orbit coupling on its heavy atoms can change the masses markedly.", "The moments are held in their order, which a real crystal may have lost at 300 K. Another order, even of nearly the same energy, can halve or double a heavy mass.", "Values are capped at 50 mₑ. A heavier mass is only rough, and the interpolation's noise can make it far too light.", "The remaining notes are on the crystal's structure and ground state.", "Without a U, the gap in r²SCAN+rVV10 of a compound with moments on an open d shell can be several times too narrow.", "r²SCAN+rVV10 can choose the wrong magnetic order, or give one to a crystal that really has none."], "caution": "Some of these results are doubtful; see the notes after them.", "structure": {"cell": {"a": 7.451, "b": 12.602, "c": 7.697, "beta": 91.35}, "sites": [["Tl", "2a", 0, 0, 0], ["Sc", "4h", 0, 0.3481, 0.5], ["I", "4i", 0.3691, 0, 0.7437], ["I", "8j", 0.1746, 0.1791, 0.2875]], "relaxed_in": "r²SCAN+rVV10", "starting_structure": "a calculated one from the Alexandria database"}, "values": {"electron_mass_mₑ": 1.2, "electron_masses_by_direction_mₑ": {"at 11° from [101]": 0.77, "at 13° from [10−1]": 1.2, "along b": 3.0}, "electron_density_of_states_mass_mₑ": 2.4, "effective_density_of_conduction_states_at_300_K_per_cm3": 9.1e+19, "distance_to_the_next_conduction_band_of_its_spin_eV": 0.09, "hole_mass_mₑ": 7.5, "hole_masses_by_direction_mₑ": {"along b": 3.9, "at 5° from [10−1]": 8.0, "at 7° from [101]": "over 50"}, "hole_density_of_states_mass_mₑ": 11, "effective_density_of_valence_states_at_300_K_per_cm3": 8.9e+20, "distance_to_the_next_valence_band_of_its_spin_eV": 2.01}, "ground_state": {"method": "r²SCAN+rVV10", "program": "dft", "energy_above_hull_meV_per_atom": 70, "magnetic_order": "antiferromagnetic", "kind_of_order_is_decided_in_this_method": false}, "notes_on_the_results": {"notes": ["Holes: 3.85 mₑ along b, 7.98 at 5° from [10−1] and 63 at 7° from [101], with a harmonic mean of 7.48. Their density-of-states mass, with all bands and valleys, is 10.8 mₑ. At the edge's own wavevector, the next band of its spin lies 2.34 eV lower. Among the states within 0.1 eV of the edge, that vertical distance falls to about 2.01 eV.", "The gap of these bands, 0.51 eV, is well under HSE06's, 1.14, so their edges may be other states than the real ones, or have other shapes.", "The magnetic cell is twice as large as the crystal's primitive cell. That folds the bands, so the next band can be the same one, brought from another wavevector.", "The remaining notes are on the crystal's structure and ground state.", "The crystal's relaxation began in space group P-31m with 9 atoms in the primitive cell, and didn't keep that symmetry.", "The magnetic order is undecided, since the lowest states are too close to rank with confidence.", "The ground state's band edges weren't searched for again with spin–orbit coupling, so its gap with that may be too wide."]}, "run_times": {"this_property": ["r²SCAN+rVV10 single point with band energies, 5 runs (18 atoms, 72 k-points, spin-polarised): from 54 s (bands at 30 k-points) to 3.8 min (bands at 320 k-points) on 16 vCPUs (Intel Xeon), summing to 14 min.", "BoltzTraP2, band interpolation and Boltzmann transport (18 atoms, 14 bands, 466 irreducible k-points): 7 s on 4 vCPUs (AMD EPYC).", "Together these used 3.7 vCPU-hours."]}}